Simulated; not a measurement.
{"formula": "SnPO3F", "space_group": "P2_1/c", "property": "point defect", "of": {"defect": "interstitial Sn"}, "method": {"name": "HSE06 supercell at one k-point, with the atoms held where r²SCAN+rVV10 left them after a search in PBEsol, and corrected for its size", "program": "VASP 6.6.1, with our DFT code for the band gap and the permittivities, and pydefect 0.10.1 for the correction", "known_error": "This sort of defect wasn't checked systematically, but donors' levels deeper than 0.1 eV were 0.3 eV from measured ones on average, and anion vacancies' 0.5 eV."}, "notes": ["Charges from +4 to −2 were calculated, in a supercell of 96 atoms whose images lie 10.3 Å apart. There, at one mean-value k-point, away from Γ, VASP relaxed 31 defect structures with PBEsol, and then, with r²SCAN+rVV10, the best at each charge that the defect held. A relaxation stops, often at its first step in the second functional, once it is predicted to gain under 4 meV more in the first or 8 meV in the second, and that gain is counted. One that runs out of steps may have up to 50 meV left. The size correction (after Kumagai and Oba) uses a static permittivity of 7.8 to 8.9 by axis.", "The remaining notes are on the crystal's structure and ground state.", "The gap in r²SCAN+rVV10 is typically 20 to 30% too narrow, by our tests."], "caution": "Some of these results are doubtful; see the notes after them.", "values": {"host_band_gap_eV": 4.45, "stable_charges": [4, 2, 0, -1, -2], "transition_levels": [{"charges": "+4/+2", "above_valence_band_eV": null, "below_conduction_band_eV": null}, {"charges": "+2/0", "above_valence_band_eV": 2.28, "below_conduction_band_eV": 2.18}, {"charges": "0/-1", "above_valence_band_eV": 3.09, "below_conduction_band_eV": 1.36}, {"charges": "-1/-2", "above_valence_band_eV": 3.56, "below_conduction_band_eV": 0.89}]}, "structure": {"cell": {"a": 4.623, "b": 12.443, "c": 6.099, "beta": 98.1}, "sites": [["Sn", "4e", 0.0289, 0.1249, 0.2655], ["P", "4e", 0.4029, 0.6483, 0.8419], ["O", "4e", 0.2132, 0.7302, 0.7071], ["O", "4e", 0.2401, 0.5752, 0.9829], ["O", "4e", 0.3138, 0.1948, 0.5387], ["F", "4e", 0.4998, 0.5718, 0.6614]], "relaxed_in": "r²SCAN+rVV10", "starting_structure": "a calculated one from the Materials Project"}, "ground_state": {"method": "r²SCAN+rVV10", "program": "our DFT code", "energy_above_hull_meV_per_atom": 0, "magnetic_order": "none"}, "notes_on_the_results": {"notes": ["VASP then ran HSE06 on seven of the defect's structures and on the perfect cell, with the atoms held. Those are the states that were stable in r²SCAN or might become so, and the hybrid hasn't tested any other charge. The valence-band top is the perfect cell's highest level, moved by r²SCAN's step from its k-point to the true top, and the gap of 4.5 eV is HSE06's by our DFT code. These values leave out spin–orbit coupling, which narrows the ground state's gap by 0.02 eV.", "As the Fermi level rises through the gap, the defect's charge goes from +4 to +2, then 0, then −1, then −2. (+2/0) lies 2.28 eV above the valence-band top and 2.18 eV below the conduction-band bottom. It takes more than one electron at once (negative U), and there the charge +1 lies 0.85 eV higher. (0/−1) lies 3.09 eV above the valence-band top and 1.36 eV below the conduction-band bottom. (−1/−2) lies 3.56 eV above the valence-band top and 0.89 eV below the conduction-band bottom.", "At a charge of +2, it has 3 O at 2.16 to 2.25 Å and 1 F at 2.51 Å, and one Sn atom has moved 1.0 Å away from it. At a charge of 0, it has 1 F at 2.10 Å and 1 P at 2.53 Å, and one F atom has moved 1.8 Å off its site. At a charge of +4, it has 3 O at 2.14 to 2.31 Å, and one F atom has moved 2.3 Å away from it. At a charge of −1, with one unpaired electron and 71% of the atoms' spin on two Sn, it has 2 F at 2.15 to 2.60 Å, 1 P at 2.51 Å and 1 O at 2.59 Å, and one F atom has moved 1.8 Å away from it. At a charge of −2, it has 2 F at 2.20 to 2.56 Å, 1 P at 2.53 Å and 1 O at 2.59 Å, and one F atom has moved 1.8 Å off its site.", "At charges of −1 and −2, besides the usual starting structures, two of the structures began with this Sn in the void that it takes at a charge of 0, and one in another void that was used for the positive charges. No such starting structure gave a lower state that holds its charge.", "Each charge's spin was chosen at a k-point that splits degenerate levels, and in PBEsol unless another came close there, so a higher one may be the true one. Only its likeliest places were calculated, so a lower one may have been missed. At a charge of +4 it has pushed one F so far that it may have taken that atom's site, and left that atom as the interstitial. The two may then cost less apart. Only the nearest neighbours are listed, so longer bonds may be left out.", "In the study in r²SCAN, the last hole at a charge of +4 is bound hardly more deeply, if at all, than one that traps itself in the perfect crystal, which gains 0.72 eV with its self-interaction avoided. So it may belong or pass to the host, and that charge may not be stable. HSE06 often makes so wide a gap too narrow, by a few tenths of an eV or, in the widest, by over 2 eV, so levels may lie further from one edge or both than is given, and one just inside the true gap may be missed.", "At one or more charges, the potentials at the distant atoms, on which the correction for the supercell's size is aligned, disagree among themselves. So that correction is unusually uncertain there, and the values that it's likeliest to spoil aren't given."]}, "run_times": {"this_property": ["Our DFT code, r²SCAN single point (24 atoms, 24 k-points): 14 s on 4 vCPUs (AMD EPYC).", "Our DFT code, r²SCAN single point (24 atoms, 112 k-points): 11 s on 16 vCPUs (AMD EPYC).", "Our DFT code, r²SCAN single point with band energies, 3 runs (24 atoms): from 7 s (24 k-points, bands at 24 k-points) to 13 s (56 k-points, bands at 4 k-points) on 16 vCPUs (AMD EPYC), summing to 33 s.", "Our DFT code, HSE06 single point with band energies (24 atoms, 18 k-points, bands at 1 k-point): 2.1 min on 16 vCPUs (AMD EPYC).", "Our DFT code, r²SCAN DFPT Γ-point phonons, permittivity and Born charges with their ground state (24 atoms, 24 k-points, further k-points of its own for the field's response): 65 s on 16 vCPUs (AMD EPYC).", "pydefect, finite-size charge corrections, 37 runs: 2 to 4 s each on 4 vCPUs, summing to 1.8 min.", "Its runs, timed or not, include those on the perfect crystal, and the semilocal search for the defect's structures."]}}